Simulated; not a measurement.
{"formula": "CuAl3P2Se2", "space_group": "P-4m2", "property": "point defect", "of": {"defect": "Mg on Cu's site"}, "method": {"name": "r²SCAN supercell at one k-point, searched from several starting structures in PBEsol, corrected for its size, and set against HSE06's band edges", "program": "VASP 6.6.1, with our DFT code for the band edges and the permittivity, and pydefect 0.10.1 for the correction"}, "notes": ["Charges from +1 to −1 were calculated, in a supercell of 64 atoms whose images lie 11.0 Å apart. There, at one mean-value k-point, away from Γ, VASP relaxed ten defect structures with PBEsol, and then, with r²SCAN, the best at each charge that the defect held. A relaxation stops, often at its first step in the second functional, once it is predicted to gain under 4 meV more in the first or 8 meV in the second, and that gain is counted. One that runs out of steps may have up to 50 meV left. The size correction (after Kumagai and Oba) uses a static permittivity of 9.1 to 9.2 by axis.", "Only the nearest neighbours are listed, so longer bonds may be left out.", "The remaining notes are on the crystal's structure and ground state.", "r²SCAN puts Cu's and Ag's filled d levels too high, so such a compound's gap is typically 0.6 to 1.1 eV too narrow, and can close."], "caution": "Some of these results are doubtful; see the notes after them.", "structure": {"cell": {"a": 3.891, "c": 11.126}, "sites": [["Cu", "1a", 0, 0, 0], ["Al", "1d", 0, 0, 0.5], ["Al", "2f", 0.5, 0.5, 0.2558], ["P", "2g", 0, 0.5, 0.3773], ["Se", "2g", 0, 0.5, 0.8731]], "relaxed_in": "r²SCAN", "starting_structure": "a calculated one, made by putting other elements into a structure from the Materials Project or the Crystallography Open Database and relaxing it with the learned potential PET-OMat"}, "values": {"host_band_gap_eV": 1.91, "stable_charges": [1, 0], "transition_levels": [{"charges": "+1/0", "above_valence_band_eV": 1.83, "below_conduction_band_eV": 0.08, "kind": "shallow donor"}], "formation_energy_with_fermi_level_at_valence_band_top_eV": {"+1": -0.35, "0": 1.47}, "formation_energy_with_fermi_level_in_mid_gap_eV": 0.6, "growth_for_these_energies": {"favours_the_defect": "most", "chemical_potentials_from_elements_at_0_K_eV": {"Mg": -2.15, "Cu": 0.0}, "in_equilibrium_with": ["the phases into which the crystal would decompose, in its place", "elemental Cu", "solid CuAlSe₂ from the Materials Project", "solid MgAl₂Se₄ (structure by analogy)"]}}, "ground_state": {"method": "r²SCAN", "program": "our DFT code", "energy_above_hull_meV_per_atom": 6, "magnetic_order": "none"}, "notes_on_the_results": {"notes": ["Aligned by the mean electrostatic potential, HSE06's valence-band top lies 0.67 eV below r²SCAN's, and its conduction-band bottom 0.03 eV above r²SCAN's, whose gap is 1.20 eV with the supercell's settings. Unless it is said below, a deep level stays put while those edges move, so its depth changes by that edge's shift.", "The level (+1/0) is shallow: no deeper state of its electron was found by a search that began in PBEsol, and a hydrogen-like model with a calculated band mass of 0.49 free-electron masses binds it by roughly 0.078 eV.", "At a charge of +1, it has 4 Se at 2.51 Å, where Cu had 4 Se at 2.40 Å.", "These energies put the crystal 6 meV per atom above its competing phases of other formulas, which is within the functional's error, so it is taken as level with them, which narrows the chemical potentials' range or fixes them.", "At a charge of −1 the extra electrons spread widely from each of the search's usual starting structures that settled in PBEsol, whose conduction band lies too low. So four distorted starting structures were relaxed again at a k-point where that band lies 0.43 eV higher. None gave a settled structure with those electrons localised in the gap. A DX centre isn't ruled out.", "With the Fermi level less than 0.35 eV above the valence-band top its energy is below zero, so it would form until it had pushed the Fermi level back."], "on_the_method": {"known_error": "Twenty donors' levels were 0.15 eV from measured ones on average, but the seven deeper than 0.1 eV were 0.4 off and the worst 1.4; formation energies were 0.5 eV off for Schottky and Frenkel pairs, nearly all in halides, and a like calculation of neutral oxygen vacancies was 0.8 eV off."}}, "run_times": {"this_property": ["Our DFT code, r²SCAN single point (8 atoms, 50 k-points): 7 s on 4 vCPUs (AMD EPYC).", "Our DFT code, HSE06 single point with band energies (8 atoms, 147 k-points, bands at 3 k-points): 71 s on 16 vCPUs (AMD EPYC).", "Our DFT code, r²SCAN single point with band energies (8 atoms, 128 k-points, bands at 4 k-points): 8 s on 4 vCPUs (AMD EPYC).", "Our DFT code, r²SCAN DFPT Γ-point phonons, permittivity and Born charges with their ground state (8 atoms, 128 k-points, further k-points of its own for the field's response): 35 s on 16 vCPUs (AMD EPYC).", "pydefect, finite-size charge corrections, 9 runs: 2 to 3 s each on 4 vCPUs, summing to 21 s.", "Its runs, timed or not, include those on the perfect crystal, and any on an element, but not those behind its hull of competing phases."]}}